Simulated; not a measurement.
{"formula": "CdZn2O3", "space_group": "Cc", "property": "orbital make-up of the electronic states", "method": {"name": "r²SCAN, with Löwdin's projections of the states", "program": "our DFT code", "known_error": "In our tests on 61 crystals, our DFT code and VASP agreed within 0.05 eV on a centre and 1 point on a share nine times in ten, but another choice of orbitals often changes a share by 10 to 60% of itself, and typically moves a centre by 0.1 eV, or by 0.3 for an early metal's d and 0.7 for a metal's p."}, "notes": ["Our DFT code projects the states on free atoms' orbitals, made orthogonal by Löwdin's method, and our own script averages over energy, so counts and shares are approximate.", "A shell's centre is the mean energy of the middle 80% of its filled states, over all its element's atoms, and its marks are the means around their 10% and 90% points. Its count includes its share of the bonds, so a formally empty shell has one too.", "What a shell has below the lowest energy that is counted, as in the 2s bands of N, O and F, is left out, so its count can be short.", "In our tests against measurement (in arXiv:1505.05245 and arXiv:2007.11150), r²SCAN put the d states of Zn and Cd 1.6 to 3.2 eV too high.", "Energies are from the valence-band top, and states are counted down to −12 eV, or −17 for Cd 4d and Zn 3d. A shell may have gaps between its marks, so its centre is a mean and needn't be a level. Weight in a distant band can pull a mark far out, and the centre too.", "The shares of the highest filled and the lowest empty state are means over any states that are degenerate with them. Those within 0.3 eV can differ, since a flatter band nearby can outweigh that state.", "The remaining notes are on the crystal's structure and ground state.", "The gap of an oxide of Zn, Cd, In or tetravalent Sn in r²SCAN is often half the real one."], "caution": "Some of these results are doubtful; see the notes after them.", "structure": {"cell": {"a": 5.762, "b": 10.077, "c": 5.715, "beta": 108.59}, "sites": [["Cd", "4a", 0, 0.0877, 0], ["Zn", "4a", 0.0005, 0.4177, 0.0065], ["Zn", "4a", 0.0016, 0.2558, 0.5078], ["O", "4a", 0.0988, 0.4189, 0.3712], ["O", "4a", 0.1405, 0.2671, 0.8738], ["O", "4a", 0.143, 0.0985, 0.4027]], "relaxed_in": "r²SCAN", "starting_structure": "a calculated one from the Alexandria database"}, "values": {"filled_shells": {"Cd 4d": {"electrons_per_atom": 9.9, "centre_eV": -6.96, "lower_mark_eV": -7.3, "upper_mark_eV": -5.0}, "Zn 3d": {"electrons_per_atom": 9.9, "centre_eV": -4.55, "lower_mark_eV": -5.5, "upper_mark_eV": -2.2}, "O 2p": {"electrons_per_atom": 5.4, "centre_eV": -2.74, "lower_mark_eV": -5.8, "upper_mark_eV": -0.7}}, "shares_within_0.3_eV_of_the_valence_band_top_percent": {"O 2p": 77, "Zn 3d": 18, "Cd 4d": 3, "the rest": 2}, "shares_within_0.3_eV_of_the_conduction_band_bottom_percent": {"O 2p": 15, "Zn 3d": 2, "the rest": 83}, "shares_of_the_highest_filled_state_percent": {"O 2p": 77, "Zn 3d": 18, "Cd 4d": 4, "the rest": 1}, "shares_of_the_lowest_empty_state_percent": {"O 2p": 2, "the rest": 98}}, "ground_state": {"method": "r²SCAN", "program": "our DFT code", "energy_above_hull_meV_per_atom": 47, "magnetic_order": "none"}, "notes_on_the_results": {"notes": ["The rest of the states lies in shells that aren't named, such as most elements' outer s, or in no orbital, as between the atoms. At the conduction-band bottom it is so large that the named shells are a poor description. Most metals' empty p shells aren't projected on, so their neighbours' counts and shares take in part of that weight."]}, "run_times": {"this_property": ["Our DFT code, r²SCAN single point with density of states (12 atoms, 6×6×6 k-mesh, 1,440-point k-mesh for the density of states): 73 s on 16 vCPUs (Intel Xeon)."]}}